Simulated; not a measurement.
{"formula": "GeVTe3", "space_group": "R-3", "property": "relaxed structure and formation energy", "method": {"name": "r²SCAN+rVV10", "program": "dft", "known_error": "On layered crystals in our tests, it missed measured formation enthalpies by 0.08 eV per atom and volumes by 1.9% on average. Its competing phases and elements may have used any of our builds. Put on one zero, their energies agreed within 0.13 meV per atom in nine of ten, but about one magnetic run in fifty ended in another state."}, "notes": ["A learned potential took the relaxation's first steps, and DFT finished it. No distortion of lower symmetry was looked for, except any that an order of spins or orbitals brings, so the crystal may be unstable against one.", "The values with spin–orbit coupling rest on a further run, with no atom moved and the spins started along c. All the others leave it out.", "The hull is built from a list of measured and predicted phases of these elements, in the same method. Most of those were relaxed by a learned potential and then loosely by DFT, which in a few left the potential's cell as it was.", "In our tests the cohesive energies of 22 transition metals missed by 0.4 eV per atom on average, and a compound carries its elements' errors in proportion.", "The formation energy is relative to diamond Ge, bcc V and trigonal Te.", "Our list of phases has no other structure of this formula, so none was compared.", "r²SCAN+rVV10 can give a metal moments that are too large, or that the real one lacks, and can choose the wrong order."], "caution": "Some of these results are doubtful; see the notes after them.", "structure": {"cell": {"a": 6.916, "c": 20.416}, "sites": [["Ge", "6c", 0, 0, 0.0585], ["V", "6c", 0, 0, 0.3344], ["Te", "18f", 0.0019, 0.3661, 0.915]], "relaxed_in": "r²SCAN+rVV10", "before_relaxation": {"source": "a calculated one from the Open Quantum Materials Database", "space_group": "R-3", "cell": {"a": 6.928, "c": 21.589}, "sites": [["Ge", "6c", 0, 0, 0.0562], ["V", "6c", 0, 0, 0.3341], ["Te", "18f", 0.0013, 0.3703, 0.9189]]}}, "values": {"formation_energy_eV_per_atom": -0.311, "energy_above_hull_meV_per_atom": 44, "cohesive_energy_eV_per_atom": 3.61, "band_gap_eV": 0.0, "states_at_fermi_level_per_eV_per_atom": 0.09, "unenhanced_sommerfeld_coefficient_mJ_per_K2_per_mol_of_atoms": 0.22, "density_g_per_cm3": 5.97, "volume_Å3_per_atom": 28.19, "magnetic_order": "antiferromagnetic", "kind_of_order_is_decided_in_this_method": false, "net_moment_μB_per_formula_unit": 0.0, "formation_energy_with_spin_orbit_eV_per_atom": -0.306, "band_gap_with_spin_orbit_eV": 0.0, "states_at_fermi_level_with_spin_orbit_per_eV_per_atom": 0.23, "dimensions_of_bonding": 2, "is_polar": false, "nearest_neighbours_Å": {"Ge–Ge": 2.39, "Ge–Te": 2.58, "V–Te": 2.8}, "neighbours": {"Ge": "1 Ge at 2.39 Å and 3 Te at 2.58 Å [GeTe₃, with angles of 116°]", "V": "6 Te (3 at 2.80 and 3 at 2.81 Å) [VTe₆ octahedron, angles 85 to 100°]", "Te": "1 Ge at 2.58 Å and 2 V at 2.80 and 2.81 Å"}, "shortest_distances_of_other_pairs_Å": {"V–V": 3.99}, "lowest_mixture_of_other_formulas": [{"formula": "VTe2", "space_group": "Pa-3", "share_of_atoms": 0.6, "formation_energy_eV_per_atom": -0.547, "structure_is_by_analogy": true}, {"formula": "GeTe", "space_group": "R-3m", "share_of_atoms": 0.4, "formation_energy_eV_per_atom": -0.069, "structure_is_from": "Alexandria"}], "energy_above_that_mixture_meV_per_atom": 44}, "notes_on_the_results": {"notes": ["The states at the Fermi level are averaged over about 0.1 eV. Its bands overlap so little that this average may be what gives it most of them, so they and the Sommerfeld coefficient are only rough.", "Through its 3 Te, Ge shares corners with 6 V. Through its 6 Te, V shares edges with 3 V, and corners with 6 Ge.", "The strongest bonds, judged by their lengths, form layers, and the shortest contact between those is Te–Te at 4.00 Å.", "The relaxed crystal is itself among the listed phases, one built by analogy with a form of CrGeTe₃.", "The magnetic order is undecided, since the lowest states are too close to rank with confidence.", "In its magnetic order, a distortion strains the crystal by up to 0.9% and shifts atoms by up to 0.09 Å, which is averaged out in the structure that is given. Before that averaging, V has 6 Te at 2.77 to 2.84 Å.", "Any gap is under 0.05 eV, as the valence and conduction bands touch or nearly do. They are at most 0.03 eV apart.", "With spin–orbit coupling it has no gap, as the valence and conduction bands overlap by at least 0.05 eV.", "Its bands, in r²SCAN+rVV10, touch or overlap only slightly, and that functional can close a real gap."]}, "run_times": {"relaxation_and_ground_state": ["The learned potential PET-OMat, first guess at the structure, which DFT may not use (10 atoms): 7 s on 4 vCPUs (AMD EPYC).", "r²SCAN+rVV10 single point, 2 runs (10 atoms): 11 s (5×5×5 k-mesh, light settings) and 18 s (50 k-points, spin-polarised) on 4 vCPUs (AMD EPYC).", "r²SCAN+rVV10 single point, 12 runs (spin-polarised, light settings): from 8 s (10 atoms, 5×5×5 k-mesh) to 34 s (20 atoms, 64 k-points) on 16 vCPUs (AMD EPYC), summing to 3.5 min.", "r²SCAN+rVV10 relaxation, 8 runs (spin-polarised): from 22 s (10 atoms, 400 k-points, 2 steps) to 3.4 min (20 atoms, 48 k-points, 12 steps) on 16 vCPUs, summing to 13 min.", "r²SCAN+rVV10 single point with band energies, 3 runs (20 atoms, 200 k-points, spin-polarised): from 74 s (bands at 15 k-points) to 2.2 min (bands at 266 k-points) on 16 vCPUs (AMD EPYC), summing to 5.1 min.", "r²SCAN+rVV10 single point with density of states (20 atoms, 48 k-points, 384-point k-mesh for the density of states, spin-polarised): 5.3 min on 16 vCPUs (AMD EPYC).", "r²SCAN+rVV10+SOC single point with density of states (20 atoms, 48 k-points, 384-point k-mesh for the density of states): 41 min on 16 vCPUs (AMD EPYC).", "r²SCAN+rVV10+SOC single point with band energies (20 atoms, 48 k-points, bands at 13 k-points): 2.1 min on 16 vCPUs (AMD EPYC).", "Together these used 19 vCPU-hours."]}}